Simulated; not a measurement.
{"formula": "WO2F2", "space_group": "Pmc2_1", "property": "piezoelectric response", "method": {"name": "r²SCAN+rVV10, from the Berry phases and stresses of strained cells, the Born charges and the vibrations at Γ, at 0 K, with the response to a field in r²SCAN", "program": "dft", "known_error": "In our tests of r²SCAN on three crystals like wurtzite, d₃₃ was 2 to 20% from the measured one, and a soft crystal's coefficients, or those whose electrons' and atoms' parts largely cancel, can be much further off."}, "notes": ["The values leave out spin–orbit coupling.", "The remaining notes are on the crystal's structure and ground state.", "The gap in r²SCAN+rVV10 is typically 20 to 30% too narrow, by our tests."], "caution": "Some of these results are doubtful; see the notes after them.", "values": {"largest_longitudinal_e_C_per_m2": null, "largest_longitudinal_d_pC_per_N": null, "largest_shear_d_pC_per_N": null, "size_of_hydrostatic_d_pC_per_N": null, "largest_longitudinal_g_mV_m_per_N": null, "largest_thickness_coupling_k2_percent": null, "largest_shear_thickness_coupling_k2_percent": null, "largest_clamped_film_e31f_C_per_m2": null, "largest_harvesting_figure_GPa": null, "e_C_per_m2": null, "d_pC_per_N": null}, "structure": {"cell": {"a": 6.459, "b": 3.878, "c": 7.67}, "sites": [["W", "2a", 0, 0.0539, 0], ["O", "2a", 0, 0.0052, 0.2284], ["O", "2a", 0, 0.496, 0.481], ["F", "4c", 0.2798, 0.0186, 0.4654]], "relaxed_in": "r²SCAN+rVV10", "starting_structure": "a calculated one from the Materials Project"}, "ground_state": {"method": "r²SCAN+rVV10", "program": "dft", "energy_above_hull_meV_per_atom": 60, "magnetic_order": "none"}, "notes_on_the_results": {"notes": ["No reliable coefficients were found. The lowest vibration at Γ has a frequency of 16i cm⁻¹, which is within its error of zero, so the calculation can't tell whether the crystal would distort. That vibration's kinetic energy is 67% F and 29% O.", "The remaining notes are on the crystal's structure and ground state.", "The crystal lies 60 meV per atom above another structure of this formula, one from the Materials Project in space group Cmcm."]}, "run_times": {"this_property": ["r²SCAN+rVV10 finite-difference Γ-point phonons with their ground state (10 atoms, 54 k-points): 24 s on 16 vCPUs (AMD EPYC).", "r²SCAN DFPT permittivity and Born charges with their ground state (10 atoms, 54 k-points, further k-points of its own for the field's response): 4 s on one H100 GPU.", "Together these used 6.4 vCPU-minutes and 4 s of an H100."]}}